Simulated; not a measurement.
{"material": "amorphous SiO₂/largely crystalline HfO₂ with an oxide layer of 75% Al and 25% Po", "family": "dipole layers between amorphous silica and largely crystalline hafnia", "design": {"dopant": "Po", "codopant": "Al", "share": 75}, "added_cations_1e14_per_cm2": {"Al": 5.44, "Po": 1.81}, "method": "Learned potentials made this structure. NEP89 quenched the two films, and PET-MAD relaxed them, and then, with every mass set to 25 u, melted the middle of the stack at 5000 K, held it at 3200 K for 4.5 ps, cooled it to 1400 K in 9 ps and then to 100 K, and relaxed it. r²SCAN at 500 eV (PAW, Γ point, dipole correction) then relaxed it for up to 12 steps, towards 0.12 eV/Å. Atoms tagged 0 stayed where the potentials put them, and those tagged 2 moved as one body. The undoped stacks' and crystalline oxides' values were calculated beforehand in the DFT code, with the same PAW files. A threshold shift is the vacuum step of a blank, which is the same stack with a layer of HfO₂, less this stack's.", "check_against_measurements": "This method missed its check: for six elements, differences between mean shifts were 0.32 V off, where 0.25 was allowed and predicting no change gives 0.44. That supports a large change's direction, and not its size. The other quantities are unchecked. Measured with Al alone, in other stacks: +40 mV for each 10¹⁴/cm² (Suarez-Segovia et al., IEEE Electron Device Letters), and +0.12 V for 0.56 nm of its oxide (Zheng et al., IEEE Transactions on Electron Devices, 2022). No measured shift was compared for Po.", "limits": "There is no silicon channel, gate metal or fixed charge, and the layer was put at the interface by hand. The potentials have no explicit long-range electrostatics. PET-MAD's energies favour large dipoles more than r²SCAN's do, so it probably exaggerates differences between layers. The slab's free faces can set its gap. The melt's height is fixed by an assumed volume for each oxide, which the added thickness mostly repeats.", "note": "This is one small glass. Its step scatters from glass to glass by 0.6 to 1.2 V, depending on the layer, so only the mean of many is a prediction. A state's shares are as the DFT code divides it among the atoms, and another division would give other shares.", "zero_of_the_shifts": "The blank only adds HfO₂ to HfO₂, which should shift nothing, yet its vacuum step lies 0.26 ± 0.05 V from that of the stack with no layer, for an unknown cause. So the zero of these shifts is unsure by about that much, and those from the blank were mostly more negative than the measured ones.", "threshold_shift_of_all_cells_V": {"mean": -0.368, "standard_error": 0.079, "cells": 126, "mean_from_the_stack_with_no_layer": -0.106}, "r2SCAN": {"vacuum_step_hafnia_less_silica_eV": -0.838, "slab_gap_eV": 2.515, "highest_filled_state_shares": {"Si": 0.0, "O": 0.95, "Hf": 0.05, "Po": 0.0, "Al": 0.0}, "lowest_empty_state_shares": {"Si": 0.01, "O": 0.47, "Hf": 0.04, "Po": 0.46, "Al": 0.02}, "threshold_shift_V": -0.706, "largest_force_left_eV_per_angstrom": 0.089, "dopants": {"Al": {"effective_coordination_number": 4.2, "oxygen_bond_angstrom": 1.813, "share_of_its_oxygens_on_Si": 0.25, "share_of_its_oxygens_on_Hf": 0.7}, "Po": {"effective_coordination_number": 3.54, "oxygen_bond_angstrom": 2.084, "share_of_its_oxygens_on_Si": 0.38, "share_of_its_oxygens_on_Hf": 0.62}}, "Si_O_Si_bridges": 42, "oxygens_on_one_Si": 12, "O_O_bonds": 0}, "structure_from_the_learned_potentials": {"cell_angstrom": [10.5, 10.5, 29.0], "elements": "Si O Si Si Si O O O O Si O O Si O O O O O Si O O Si O O Si Si O Si O Si O O O O Si O O Si O Si O O O Si Si O Si Si Si O Si O O O Si O O O O O O O O Si O O O O O Si O O Hf O Hf O O O O O O Hf O O O Hf Hf O Hf O O Hf Hf Hf O O Hf O Hf O O Hf Hf Hf O Hf O O O Hf O O Hf Hf Hf O O O O O O Hf O O Hf O O O O O O O O O O Hf O O Hf Hf O O O O O O O O Po Al O Al O Al O O O O Po O Al O O Al Al", "tags": "000010011100010000011100110110011101101110000110110000111001101111001000221212122212212122222111211121122122221122122121122111222221111112111111111111111111111111111", "positions_angstrom": [[8.664, 9.329, 6.41], [10.185, 8.838, 6.349], [7.684, 6.596, 6.263], [7.259, 2.282, 8.688], [7.372, 8.145, 11.752], [2.057, 10.131, 6.331], [5.978, 1.662, 7.895], [1.936, 4.615, 11.899], [1.005, 1.719, 15.114], [2.815, 2.383, 9.265], [9.453, 3.037, 5.416], [3.985, 9.291, 7.806], [4.941, 5.082, 6.436], [2.235, 9.32, 10.88], [10.035, 4.465, 7.665], [1.264, 8.725, 8.394], [8.048, 9.364, 7.93], [1.68, 3.224, 8.462], [7.469, 8.053, 8.729], [3.542, 1.734, 15.837], [3.338, 7.457, 9.444], [2.394, 2.626, 15.075], [6.226, 5.941, 5.919], [8.746, 0.332, 5.799], [5.214, 4.351, 9.333], [4.889, 6.331, 11.789], [8.416, 2.32, 7.573], [7.857, 1.511, 11.639], [4.235, 3.105, 9.304], [5.539, 1.998, 6.349], [4.389, 0.881, 6.078], [8.586, 7.653, 12.688], [1.092, 7.046, 10.722], [7.702, 1.45, 10.016], [3.386, 0.126, 7.12], [2.475, 2.202, 10.837], [0.217, 4.818, 10.044], [2.026, 5.938, 6.283], [6.381, 1.482, 12.417], [3.681, 9.218, 11.649], [6.735, 3.749, 9.286], [6.88, 1.986, 5.426], [7.811, 8.13, 5.661], [4.512, 8.522, 9.107], [0.859, 4.606, 8.579], [8.905, 0.455, 12.234], [1.954, 2.982, 12.178], [1.22, 8.806, 6.773], [0.744, 5.592, 11.365], [4.76, 5.227, 10.623], [9.922, 4.499, 6.036], [8.8, 5.603, 5.64], [1.813, 5.718, 7.884], [5.887, 7.891, 8.588], [9.041, 6.362, 13.506], [10.26, 5.736, 12.647], [6.38, 6.862, 11.581], [4.932, 5.23, 8.039], [3.539, 5.602, 5.817], [4.014, 10.203, 12.842], [9.443, 7.026, 15.028], [0.9, 5.006, 5.52], [4.77, 9.401, 10.431], [1.874, 8.125, 9.8], [7.962, 8.292, 10.241], [6.635, 9.34, 12.451], [4.967, 3.49, 6.125], [1.839, 7.519, 6.03], [7.207, 5.848, 17.308], [8.409, 1.913, 6.002], [7.998, 6.759, 7.877], [3.024, 1.074, 8.363], [6.249, 5.22, 22.058], [7.361, 3.47, 21.768], [5.005, 0.053, 19.425], [10.082, 10.467, 21.57], [8.264, 2.279, 16.372], [7.691, 1.721, 23.582], [1.432, 0.339, 17.572], [4.882, 1.717, 23.534], [10.081, 3.463, 21.566], [3.585, 10.467, 23.157], [2.098, 3.999, 15.874], [2.113, 10.466, 21.765], [7.362, 10.472, 21.769], [10.136, 1.27, 16.77], [0.997, 1.717, 22.047], [6.04, 5.114, 19.876], [0.999, 8.717, 22.05], [2.44, 8.718, 23.58], [2.44, 1.72, 23.573], [8.837, 3.467, 23.155], [0.999, 5.216, 22.048], [5.005, 3.392, 19.318], [6.335, 0.133, 17.65], [7.092, 8.338, 16.899], [6.25, 8.721, 22.056], [8.351, 7.538, 19.297], [10.368, 7.078, 19.115], [9.273, 0.421, 18.345], [4.833, 10.47, 21.574], [2.675, 5.349, 17.209], [10.424, 0.646, 13.49], [8.836, 10.469, 23.157], [7.693, 5.218, 23.584], [6.33, 1.865, 16.272], [10.134, 1.718, 23.527], [4.883, 5.218, 23.533], [2.111, 6.967, 21.766], [6.246, 1.72, 22.057], [10.373, 3.149, 17.527], [1.964, 7.071, 14.843], [3.585, 6.966, 23.158], [3.583, 3.467, 23.157], [8.031, 9.417, 18.4], [10.08, 6.966, 21.566], [4.883, 8.717, 23.53], [3.064, 9.669, 19.382], [2.44, 5.217, 23.579], [6.182, 3.157, 14.78], [6.002, 1.687, 20.003], [8.839, 6.967, 23.158], [7.693, 8.723, 23.584], [3.988, 1.552, 18.48], [0.035, 3.413, 19.507], [4.493, 7.205, 18.402], [4.832, 6.968, 21.573], [10.135, 5.215, 23.523], [4.832, 3.467, 21.575], [2.112, 3.469, 21.762], [10.135, 8.712, 23.526], [3.962, 9.569, 17.03], [0.645, 8.834, 19.828], [6.286, 8.914, 19.715], [0.987, 1.624, 19.917], [3.921, 6.836, 14.523], [0.718, 5.27, 19.824], [7.361, 6.971, 21.774], [6.322, 6.813, 18.91], [8.32, 4.088, 17.514], [8.601, 3.716, 19.35], [7.924, 5.264, 13.915], [3.359, 4.269, 18.654], [0.572, 2.256, 12.514], [4.762, 5.546, 13.205], [2.883, 2.831, 13.522], [5.106, 8.244, 14.926], [9.656, 5.77, 17.535], [6.622, 3.856, 12.986], [3.136, 0.702, 17.181], [0.854, 9.383, 13.547], [5.667, 9.321, 16.196], [5.99, 0.215, 15.045], [5.701, 0.029, 13.28], [6.231, 3.305, 17.705], [1.825, 7.212, 17.858], [9.597, 0.024, 15.257], [4.179, 5.782, 16.116], [0.584, 8.492, 15.376], [9.611, 8.338, 17.381], [1.346, 10.425, 19.393], [3.859, 7.591, 12.152], [8.329, 3.014, 12.157], [8.519, 7.01, 16.749], [3.202, 8.324, 18.208]]}, "structure_after_r2SCAN": {"cell_angstrom": [10.5, 10.5, 29.0], "elements": "Si O Si Si Si O O O O Si O O Si O O O O O Si O O Si O O Si Si O Si O Si O O O O Si O O Si O Si O O O Si Si O Si Si Si O Si O O O Si O O O O O O O O Si O O O O O Si O O Hf O Hf O O O O O O Hf O O O Hf Hf O Hf O O Hf Hf Hf O O Hf O Hf O O Hf Hf Hf O Hf O O O Hf O O Hf Hf Hf O O O O O O Hf O O Hf O O O O O O O O O O Hf O O Hf Hf O O O O O O O O Po Al O Al O Al O O O O Po O Al O O Al Al", "tags": "000010011100010000011100110110011101101110000110110000111001101111001000221212122212212122222111211121122122221122122121122111222221111112111111111111111111111111111", "positions_angstrom": [[8.664, 9.329, 6.41], [10.185, 8.838, 6.349], [7.684, 6.596, 6.263], [7.259, 2.282, 8.688], [7.454, 8.117, 11.769], [2.057, 10.131, 6.331], [5.978, 1.662, 7.895], [2.044, 4.606, 11.782], [1.218, 1.64, 14.976], [2.818, 2.383, 9.247], [9.453, 3.037, 5.416], [3.985, 9.291, 7.806], [4.941, 5.082, 6.436], [2.291, 9.311, 10.882], [10.035, 4.465, 7.665], [1.264, 8.725, 8.394], [8.048, 9.364, 7.93], [1.68, 3.224, 8.462], [7.469, 8.053, 8.729], [3.748, 1.65, 15.625], [3.348, 7.45, 9.431], [2.602, 2.549, 14.911], [6.226, 5.941, 5.919], [8.746, 0.332, 5.799], [5.229, 4.357, 9.33], [4.963, 6.316, 11.831], [8.416, 2.32, 7.573], [7.896, 1.528, 11.606], [4.223, 3.133, 9.335], [5.539, 1.998, 6.349], [4.389, 0.881, 6.078], [8.719, 7.674, 12.66], [1.119, 7.052, 10.699], [7.731, 1.439, 9.987], [3.386, 0.126, 7.12], [2.457, 2.126, 10.791], [0.216, 4.827, 10.037], [2.026, 5.938, 6.283], [6.427, 1.495, 12.367], [3.738, 9.198, 11.657], [6.744, 3.744, 9.282], [6.88, 1.986, 5.426], [7.811, 8.13, 5.661], [4.512, 8.522, 9.107], [0.859, 4.606, 8.579], [8.962, 0.478, 12.185], [2.013, 2.98, 12.102], [1.22, 8.806, 6.773], [0.825, 5.586, 11.327], [4.872, 5.255, 10.628], [9.922, 4.499, 6.036], [8.8, 5.603, 5.64], [1.813, 5.718, 7.884], [5.887, 7.891, 8.588], [9.199, 6.392, 13.483], [10.397, 5.726, 12.638], [6.487, 6.802, 11.73], [4.932, 5.23, 8.039], [3.539, 5.602, 5.817], [4.099, 10.172, 12.854], [9.684, 7.058, 14.945], [0.9, 5.006, 5.52], [4.798, 9.405, 10.419], [1.898, 8.136, 9.794], [7.978, 8.231, 10.236], [6.717, 9.343, 12.398], [4.967, 3.49, 6.125], [1.839, 7.519, 6.03], [7.564, 5.832, 17.229], [8.409, 1.913, 6.002], [7.998, 6.759, 7.877], [3.024, 1.074, 8.363], [6.62, 5.142, 21.909], [7.732, 3.392, 21.619], [5.364, -0.035, 19.282], [10.453, 10.389, 21.421], [8.587, 2.254, 16.277], [8.062, 1.643, 23.433], [1.756, 0.265, 17.393], [5.253, 1.639, 23.385], [10.452, 3.385, 21.417], [3.956, 10.389, 23.008], [2.317, 3.933, 15.685], [2.484, 10.388, 21.616], [7.733, 10.394, 21.619], [10.445, 1.257, 16.655], [1.368, 1.639, 21.898], [6.363, 5.034, 19.741], [1.37, 8.639, 21.9], [2.811, 8.64, 23.43], [2.811, 1.642, 23.424], [9.208, 3.389, 23.006], [1.37, 5.138, 21.899], [5.336, 3.325, 19.18], [6.712, 0.046, 17.529], [7.51, 8.329, 16.738], [6.621, 8.643, 21.907], [8.734, 7.463, 19.115], [10.755, 7.028, 18.993], [9.637, 0.399, 18.254], [5.204, 10.392, 21.425], [2.705, 5.15, 17.209], [10.509, 0.648, 13.4], [9.207, 10.391, 23.008], [8.064, 5.14, 23.435], [6.655, 1.804, 16.232], [10.505, 1.64, 23.377], [5.254, 5.14, 23.383], [2.482, 6.889, 21.617], [6.617, 1.642, 21.908], [10.751, 3.13, 17.397], [2.192, 7.177, 14.769], [3.956, 6.888, 23.009], [3.954, 3.389, 23.008], [8.401, 9.387, 18.279], [10.451, 6.888, 21.417], [5.254, 8.639, 23.38], [3.402, 9.66, 19.186], [2.811, 5.139, 23.429], [6.482, 3.098, 14.736], [6.321, 1.618, 19.851], [9.21, 6.889, 23.008], [8.064, 8.645, 23.434], [4.449, 1.464, 18.19], [0.379, 3.327, 19.385], [4.973, 7.352, 18.34], [5.203, 6.89, 21.424], [10.506, 5.137, 23.374], [5.203, 3.389, 21.425], [2.483, 3.391, 21.612], [10.506, 8.634, 23.376], [4.274, 9.48, 16.824], [1.008, 8.778, 19.691], [6.74, 8.906, 19.631], [1.368, 1.553, 19.755], [4.131, 6.763, 14.617], [1.111, 5.18, 19.62], [7.732, 6.893, 21.624], [6.711, 6.77, 18.872], [8.67, 4.079, 17.376], [8.959, 3.696, 19.198], [8.088, 5.288, 13.899], [3.613, 4.099, 18.541], [0.61, 2.339, 12.506], [4.809, 5.479, 13.216], [3.038, 2.783, 13.355], [5.461, 8.073, 14.876], [10.05, 5.737, 17.362], [6.787, 3.915, 12.989], [3.473, 0.607, 16.984], [0.95, 9.4, 13.4], [6.02, 9.23, 16.074], [6.21, 0.173, 14.967], [5.795, 0.042, 13.228], [6.584, 3.294, 17.591], [2.179, 7.142, 17.808], [9.759, 0.022, 15.188], [4.244, 5.769, 16.256], [0.802, 8.556, 15.256], [10.019, 8.318, 17.263], [1.682, 10.363, 19.213], [3.951, 7.58, 12.138], [8.39, 3.033, 12.09], [8.867, 7.003, 16.677], [3.56, 8.262, 18.048]]}, "run_times": ["melt and quench of 2 cells with the learned potential PET-MAD, 64 runs (165 atoms): 3,810 to 7,407 s each on 4 vCPUs (AMD EPYC).", "r²SCAN relaxation, 127 runs (165 atoms): 298 to 1,766 s each on 16 vCPUs (AMD EPYC, Intel Xeon).", "HSE06 single point, 4 runs (165 atoms): 636 to 881 s each on 16 vCPUs (AMD EPYC, Intel Xeon)."]}